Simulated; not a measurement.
{"formula": "Li3SmDy2S6", "space_group": "C2/m", "property": "relaxed structure and formation energy", "method": {"name": "r²SCAN", "program": "our DFT code", "known_error": "On compounds of trivalent lanthanides with 4f in the core in our tests, it missed measured volumes by 1.5% and five formation enthalpies by 0.1 eV per atom on average. Its competing phases and elements may have used any of our builds. Put on one zero, their energies agreed within 0.13 meV per atom in nine of ten, but about one magnetic run in fifty ended in another state."}, "notes": ["A learned potential took the relaxation's first steps, and DFT finished it. No distortion of lower symmetry was looked for, except any that an order of spins or orbitals brings, so the crystal may be unstable against one.", "The hull is built from a list of measured and predicted phases of these elements, in the same method. Most of those were relaxed by a learned potential and then loosely by DFT, which in a few left the potential's cell as it was.", "A label such as Li1 counts that element's sites, in the structure's order.", "The formation energy is relative to bcc Li, rhombohedral Sm, hcp Dy (taken without spin, though weak 5d moments would lower that metal by about 20 meV per atom in r²SCAN with 4f frozen) and orthorhombic S₈.", "Our list of phases has no other structure of this formula, so none was compared.", "Sm and Dy are calculated as trivalent, with their 4f electrons held in the core, so those moments and levels are left out. Their PAW files are pslibrary's, regenerated with an added f projector that was set by agreement with VASP.", "Holding 4f in the core leaves false steps in formation energy from one lanthanide to the next. The energy above the hull mostly cancels these steps. A frozen 4f shell overstates the lanthanides' contraction. In our r²SCAN tests against measured cells, insulators' volumes were typically 2% too large with Pr or Nd and 1 to 2% too small with Dy to Tm, against 0.5% too large with Y, La or Lu. Sm's empty 4f level may really lie below the conduction band, and narrow the gap.", "The gap in r²SCAN is usually too narrow, unless a real 4f level lies inside it."], "values": {"formation_energy_eV_per_atom": -2.109, "energy_above_hull_meV_per_atom": 1, "band_gap_eV": 2.27, "gap_is_direct": false, "least_direct_gap_eV": 2.73, "density_g_per_cm3": 4.6, "volume_Å3_per_atom": 20.73, "magnetic_order_without_4f_moments": "none", "dimensions_of_bonding": 3, "is_polar": false, "nearest_neighbours_Å": {"Li–S": 2.69, "Dy–S": 2.73, "Sm–S": 2.78}, "neighbours": {"Li1": "6 S (2 at 2.71 and 4 at 2.76 Å) [LiS₆ octahedron]", "Li2": "6 S (2 at 2.69, 2 at 2.76 and 2 at 2.79 Å) [LiS₆ octahedron]", "Sm": "6 S (4 at 2.78 and 2 at 2.79 Å) [SmS₆ octahedron]", "Dy": "6 S at 2.73 Å [DyS₆ octahedron]", "S1": "3 Li (1 at 2.71 and 2 at 2.79 Å), 2 Dy at 2.73 Å and 1 Sm at 2.79 Å", "S2": "3 Li (1 at 2.69 and 2 at 2.76 Å), 2 Dy at 2.73 Å and 1 Sm at 2.78 Å"}, "shortest_distances_of_other_pairs_Å": {"Li–Dy": 3.82, "Li–Sm": 3.84, "Li–Li": 3.9, "Dy–Dy": 3.93, "Sm–Dy": 3.93}, "lowest_mixture_of_other_formulas": [{"formula": "LiDyS2", "space_group": "R-3m", "share_of_atoms": 0.667, "formation_energy_eV_per_atom": -2.126, "structure_is_from": "the Materials Project"}, {"formula": "LiSmS2", "space_group": "R-3m", "share_of_atoms": 0.333, "formation_energy_eV_per_atom": -2.078, "structure_is_from": "the Materials Project"}], "energy_above_that_mixture_meV_per_atom": 1}, "structure": {"cell": {"a": 6.816, "b": 11.808, "c": 6.585, "beta": 110.15}, "sites": [["Li", "2a", 0, 0, 0], ["Li", "4g", 0, 0.3303, 0], ["Sm", "2d", 0, 0.5, 0.5], ["Dy", "4h", 0, 0.1665, 0.5], ["S", "4i", 0.2445, 0, 0.7514], ["S", "8j", 0.2471, 0.1696, 0.2496]], "relaxed_in": "r²SCAN", "before_relaxation": {"source": "a calculated one from the Alexandria database", "space_group": "C2/m", "cell": {"a": 6.832, "b": 11.838, "c": 6.586, "beta": 110.18}, "sites": [["Li", "2a", 0, 0, 0], ["Li", "4g", 0, 0.3311, 0], ["Sm", "2d", 0, 0.5, 0.5], ["Dy", "4h", 0, 0.1665, 0.5], ["S", "4i", 0.245, 0, 0.7525], ["S", "8j", 0.247, 0.1695, 0.2486]]}}, "notes_on_the_results": {"notes": ["Through its 6 S, each Li shares edges with 6 Li, 2 Sm and 4 Dy, and corners with 2 Sm and 4 Dy. Through its 6 S, Sm shares edges with 6 Li and 6 Dy, and corners with 6 Li. Through its 6 S, Dy shares edges with 6 Li, 3 Sm and 3 Dy, and corners with 6 Li.", "No moments survive from a start with parallel spins.", "The band gap is indirect, from a point near k = (0, 0.25, 0) to the zone-boundary point k = (0, 1, 0). The least direct gap lies at the zone-boundary point k = (0.5, 0.5, −0.5). Here k is in the reciprocal axes of the conventional cell."]}, "run_times": {"relaxation_and_ground_state": ["The learned potential PET-OMat, first guess at the structure, which DFT may not use (12 atoms): 7 s on 4 vCPUs (AMD EPYC).", "Our DFT code, r²SCAN single point, 2 runs (12 atoms): 19 s (180 k-points) and 23 s (36 k-points, spin-polarised) on 4 vCPUs (Intel Xeon).", "Our DFT code, r²SCAN relaxation (12 atoms, 36 k-points, 6 steps): 17 s on 4 vCPUs (Intel Xeon).", "Our DFT code, r²SCAN single point with band energies (12 atoms, 36 k-points, bands at 97 k-points): 8 s on 16 vCPUs (Intel Xeon).", "Our DFT code, r²SCAN single point with band energies, 3 runs (12 atoms, 36 k-points): from 8 s (bands at 17 k-points) to 13 s (bands at 44 k-points) on 4 vCPUs (Intel Xeon), summing to 34 s.", "Together these used 8.8 vCPU-minutes."]}}